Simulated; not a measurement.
{"formula": "Li2CuBr4", "space_group": "C2/m", "property": "band gap", "method": {"name": "HSE06, without phonons or spin–orbit coupling", "program": "dft", "known_error": "In our tests on 44 magnetic insulators of 3d metals, HSE06 missed the measured gap, mostly an edge of absorption, by 0.7 eV on average, and was usually too wide."}, "notes": ["Whether the gap is direct is judged in the zone of the magnetic cell, which is twice as large as the crystal's primitive cell and folds its bands.", "The remaining notes are on the crystal's structure and ground state.", "r²SCAN can choose the wrong magnetic order, or give one to a crystal that really has none."], "values": {"band_gap_eV": 2.21, "gap_type": "indirect", "least_direct_gap_eV": 2.36, "sizes_of_the_largest_moments_within_atomic_spheres_μB": {"Cu": 0.58}}, "structure": {"cell": {"a": 7.834, "b": 10.557, "c": 3.927, "beta": 93.78}, "sites": [["Li", "4e", 0.25, 0.25, 0], ["Cu", "2c", 0, 0, 0.5], ["Br", "4h", 0, 0.2348, 0.5], ["Br", "4i", 0.2403, 0, 0.9314]], "relaxed_in": "r²SCAN", "starting_structure": "a calculated one, made by putting other elements into a structure from the Materials Project or the Crystallography Open Database and relaxing it with the learned potential PET-OMat"}, "ground_state": {"method": "r²SCAN", "program": "dft", "energy_above_hull_meV_per_atom": 22, "band_gap_eV": 0.86, "magnetic_order": "antiferromagnetic"}, "run_times": {"this_property": ["HSE06 single point with band energies (14 atoms, 24 k-points, bands at 7 k-points, spin-polarised): 32 s on 16 vCPUs (Intel Xeon)."]}}